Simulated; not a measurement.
{"formula": "Cs3Ag2SrBr9", "space_group": "P-3m1", "property": "plasma frequency and Fermi velocity", "method": {"name": "r²SCAN+rVV10", "program": "The DFT code and BoltzTraP2 26.3.1", "known_error": "In our tests on 28 metals, its plasma frequencies missed the measured ones by 13% in the median and were mostly too high, most of all in the magnets Fe and FeSn, at 1.7 and 2.6 times the measured."}, "notes": ["BoltzTraP2 interpolated the bands from 394 irreducible k-points. The sums over the Fermi surface are at 300 K, without spin–orbit coupling. The plasma frequency is Drude's, unscreened. All electrons are taken to have one mean free path λ, which isn't calculated. Correlations that make electrons heavier are left out."], "caution": "The crystal's structure or ground state is in some doubt; see the notes after the results.", "structure": {"cell": {"a": 7.813, "c": 9.681}, "sites": [["Cs", "1a", 0, 0, 0], ["Cs", "2d", "1/3", "2/3", 0.3304], ["Ag", "2d", "1/3", "2/3", 0.8492], ["Sr", "1b", 0, 0, 0.5], ["Br", "3e", 0.5, 0, 0], ["Br", "6i", 0.1733, 0.8267, 0.6823]], "relaxed_in": "r²SCAN+rVV10", "starting_structure": "a calculated one from the Alexandria database"}, "values": {"plasma_frequency_eV": 0.98, "rms_fermi_velocity_1e5_m_per_s": 2.15, "resistivity_times_mean_free_path_1e-16_ohm_m2": 121, "lowest_plasma_frequency_eV": 0.65, "highest_plasma_frequency_eV": 1.11, "resistivity_times_mean_free_path_along_best_axis_1e-16_ohm_m2": 99.9, "resistivity_times_mean_free_path_along_worst_axis_1e-16_ohm_m2": 210}, "ground_state": {"method": "r²SCAN+rVV10", "program": "dft", "energy_above_hull_meV_per_atom": 56, "magnetic_order": "none"}, "notes_on_the_results": {"notes": ["The plasma frequency is 1.11 eV in the ab plane and 0.65 along c, with a root mean square of 0.98. On their own k-mesh, these sums have 0.27 states per eV and atom at the Fermi level.", "The resistivity times λ is 99.9 × 10⁻¹⁶ Ω m² in the ab plane and 210 along c, with a harmonic mean of 121.", "The remaining notes are on the crystal's structure and ground state.", "The ground state's Fermi level lies about 0.2 eV below a gap of about 3.2 eV, with 2 holes between them for every 15 atoms.", "By the formula's charges, there are holes on its Ag or its anions, which r²SCAN+rVV10 may spread too far. So the real crystal may have moments or a gap, as most other salts with such holes do in our calculations."]}, "run_times": {"this_property": ["r²SCAN+rVV10 single point with band energies, 7 runs (15 atoms, 100 k-points): from 10 s (bands at 24 k-points) to 90 s (bands at 320 k-points) on 16 vCPUs (Intel Xeon), summing to 4.6 min.", "BoltzTraP2, band interpolation and Boltzmann transport, 4 runs (15 atoms, 2 bands): from 2 s (24 irreducible k-points) to 3 s (394 irreducible k-points) on 4 vCPUs (AMD EPYC), summing to 10 s.", "Together these used 74 vCPU-minutes."]}}